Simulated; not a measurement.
{"formula": "RbAlUS4", "space_group": "P-1", "property": "refractive index and optical absorption", "method": {"name": "r²SCAN+rVV10 by independent particles, moved to HSE06's gap, without excitons, local fields, phonons or spin–orbit coupling", "program": "dft", "known_error": "We have no test on magnets, and in our tests on 54 other crystals with direct gaps over 1.2 eV, it missed the refractive index measured below the gap by 3% on average."}, "notes": ["Spin–orbit coupling, which is left out, splits a partly filled f shell, and may change the gap and this spectrum markedly.", "The onsets share the error of HSE06's gap. We have no test on such magnets, and in our tests on four magnetic dioxides of actinides HSE06 missed the measured gap by 0.3 eV on average.", "The remaining notes are on the crystal's structure and ground state.", "A partly filled 5f shell has several states in r²SCAN, and a calculation can end in one that is up to 0.1 eV per atom above the lowest, with another gap and another ranking of the magnetic orders. An order of the 5f electrons can distort a crystal far more here than it really does: in our tests it strained a cubic one by 3.5%.", "The ground state's moments on uranium are the spins alone, without the orbital moments that spin–orbit coupling brings. The real moments on uranium, and their order, may be quite different, or they may vanish.", "r²SCAN puts the filled 5f levels of uranium too high and the empty ones too low, so the real gap may be much wider than r²SCAN's.", "r²SCAN+rVV10 can choose the wrong magnetic order, or give one to a crystal that really has none."], "caution": "Some of these results are doubtful; see the notes after them.", "values": {"refractive_index_at_long_wavelengths": 2.17, "electronic_permittivity": 4.71, "refractive_index_at_589_nm": 2.3, "refractive_index_at_589_nm_by_polarisation": {"nearly perpendicular to the ab plane": 2.17, "at 44° from a": 2.35, "at 36° from b": 2.38}, "birefringence_at_long_wavelengths": 0.139, "birefringence_at_589_nm": 0.216, "abbe_number": null, "onset_of_direct_absorption_at_1_per_μm_eV": 2.34, "onset_above_band_gap_eV": 0.0, "onset_of_direct_absorption_at_10_per_μm_eV": 3.59, "direct_absorption_at_589_nm_per_μm": 0, "efficiency_of_an_ideal_solar_cell_0.5_μm_thick_by_direct_absorption_percent": 14.9}, "structure": {"cell": {"a": 6.587, "b": 6.677, "c": 8.904, "alpha": 88.46, "beta": 71.16, "gamma": 81.81}, "sites": [["Rb", "2i", 0.2459, 0.2529, 0.0551], ["Al", "2i", 0.2673, 0.7494, 0.3323], ["U", "2i", 0.2675, 0.2931, 0.5547], ["S", "2i", 0.0492, 0.7134, 0.5801], ["S", "2i", 0.0596, 0.766, 0.1788], ["S", "2i", 0.4749, 0.5223, 0.7112], ["S", "2i", 0.478, 0.9888, 0.312]], "relaxed_in": "r²SCAN+rVV10", "starting_structure": "a calculated one from the Alexandria database"}, "ground_state": {"method": "r²SCAN+rVV10", "program": "dft", "energy_above_hull_meV_per_atom": 39, "magnetic_order": "ferromagnetic", "kind_of_order_is_decided_in_this_method": false}, "notes_on_the_results": {"notes": ["Every transition is moved up by 1.61 eV, which makes the least direct gap 2.34 eV, as in HSE06. That is also its band gap.", "The transition across r²SCAN+rVV10's least direct gap, at Γ, is weak: its Kane energy 2|p|²/m is 0.05 eV, as a mean over polarisations. No transition at that point up to 3.0 eV higher has a mean Kane energy of 1 eV.", "Some polarisation reaches 1 per μm at 2.34 eV, and at 2.74 eV all of them do, a spread of 0.40 eV. The first polarisation lies at 5° from b and the last at 18° from c, 84° apart.", "Up to 9 eV, the mean ε₂, smoothed by 0.1 eV, has peaks of 0.87 at 2.7 eV and 3.3 at 4.9 eV.", "The mean index rises by 0.1205 from 656 to 486 nm, for an Abbe number of 10.8, which doesn't count, since the crystal absorbs at or near those wavelengths.", "Sunlight (AM1.5G) offers 8.3 mA/cm² above the band gap of 2.34 eV, of which a film 500 nm thick on a mirror, with no reflection at its front, absorbs 7.9. With only the radiative loss of a perfect absorber with that gap, a film's efficiency would be 14.9%. That is as uncertain as the absorption near the edge.", "The shift exceeds the gap that it corrects, so the strength of the absorption near the edge is uncertain. Where that absorption is strong, the index is uncertain too, even at long wavelengths. In a magnet one shift for all transitions is crude, and those within an ion's own shell, which colour many such crystals, are missing. With uranium, spin–orbit coupling could lower the edge by anything from almost nothing to about 1.2 eV, and no value from this spectrum is corrected for that. If p, d or f levels of uranium form a band edge, spin–orbit coupling mixes them, which can brighten a weak or forbidden transition, though not one that parity forbids, and can shrink the spread between polarisations. r²SCAN+rVV10 misplaces the f levels of uranium, so the transitions from or to them are unreliable.", "The remaining notes are on the crystal's structure and ground state.", "The crystal's relaxation began in space group P2_1/m with 14 atoms in the primitive cell, and didn't keep that symmetry.", "The magnetic order is undecided, since an order that lay near or below parallel spins in rougher runs has no final run on this structure."]}, "run_times": {"this_property": ["HSE06 single point with band energies, 2 runs (14 atoms, 18 k-points, bands at 7 k-points, spin-polarised): 8.7 to 12 min each on 16 vCPUs.", "PBEsol+U single point, 2 runs (14 atoms, 12 k-points, spin-polarised): 10 s to 2.6 min each on 4 vCPUs (Intel Xeon).", "PBEsol+U search for the lowest filling of the orbitals (14 atoms, 12 k-points, spin-polarised, light settings): 3.4 min on 4 vCPUs (Intel Xeon).", "r²SCAN+rVV10 single point with independent-particle optics, 2 runs (14 atoms, 120 k-points, spin-polarised): 15 min (1 k-point for the optics, 46 empty bands) and 36 min (91 empty bands, k·p interpolation between the k-points) on 16 vCPUs (Intel Xeon).", "Together these used 20 vCPU-hours."]}}